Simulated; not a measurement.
{"formula": "Mg2TaN3", "space_group": "C2/m", "property": "point defect", "of": {"defect": "W on Ta's site"}, "method": {"name": "r²SCAN supercell at one k-point, searched from several starting structures in PBEsol, relaxed in VASP, given its energies by single points in our DFT code, corrected for its size, and set against HSE06's band edges", "program": "VASP 6.6.1 for the supercells' structures, with our DFT code for their energies, our DFT code for the band edges and the permittivity, and pydefect 0.10.1 for the correction", "known_error": "Twenty donors' levels were 0.15 eV from measured ones on average, but the seven deeper than 0.1 eV were 0.4 off and the worst 1.4; formation energies were 0.5 eV off for Schottky and Frenkel pairs, nearly all in halides, and a like calculation of neutral oxygen vacancies was 0.8 eV off. All those tests but the oxygen vacancies' had VASP's energies for the supercells, and not our DFT code's. The cells weren't relaxed again in our DFT code, which would usually change the energies only slightly. A capture's relaxation and emission peak are more sensitive to that."}, "notes": ["Charges from +1 to −1 were calculated, in a supercell of 96 atoms whose images lie 10.7 Å apart. There, at one mean-value k-point, away from Γ, VASP relaxed eleven defect structures with PBEsol, and then, with r²SCAN, the best at each charge that the defect held. A relaxation stops, often at its first step in the second functional, once it is predicted to gain under 4 meV more in the first or 8 meV in the second, and that gain is counted. One that runs out of steps may have up to 50 meV left. The size correction (after Kumagai and Oba) uses a static permittivity of 22 to 81 by axis.", "Where W has a partly filled d or f shell, its levels are less sure, since r²SCAN misplaces such a shell.", "Only the nearest neighbours are listed, so longer bonds may be left out.", "The remaining notes are on the crystal's structure and ground state.", "The gap in r²SCAN is typically 20 to 30% too narrow, by our tests."], "caution": "Some of these results are doubtful; see the notes after them.", "values": {"host_band_gap_eV": 2.13, "stable_charges": [1, 0], "further_charges_may_be_stable": true, "transition_levels": [{"charges": "+1/0", "above_valence_band_eV": 1.88, "below_conduction_band_eV": 0.25, "kind": "electron localised at the defect"}], "formation_energy_with_fermi_level_at_valence_band_top_eV": {"+1": -0.74, "0": 1.14, "-1": 3.43}, "formation_energy_with_fermi_level_in_mid_gap_eV": 0.32, "growth_for_these_energies": {"favours_the_defect": "most", "chemical_potentials_from_elements_at_0_K_eV": {"W": -1.12, "Ta": -2.6}, "in_equilibrium_with": ["solid MgWN₂ (structure by analogy)", "solid Mg₃WN₄ from OQMD"]}, "unpaired_electrons": {"+1": 0, "0": 1}, "capture_of_a_carrier": {"charge_before": 0, "captures": "hole", "zero_phonon_line_eV": 1.88, "relaxation_energy_eV": 0.63, "mean_phonon_energy_meV": 68, "huang_rhys_factor": null, "classical_barrier_to_nonradiative_capture_eV": 0.62, "emission_peak_if_radiative_eV": 1.25, "emission_width_at_300_K_eV": 0.52}}, "structure": {"cell": {"a": 5.35, "b": 9.251, "c": 5.351, "beta": 109.64}, "sites": [["Mg", "2a", 0, 0, 0], ["Mg", "2d", 0, 0.5, 0.5], ["Mg", "4g", 0, 0.3372, 0], ["Ta", "4h", 0, 0.168, 0.5], ["N", "4i", 0.2308, 0, 0.7377], ["N", "8j", 0.2479, 0.1743, 0.2672]], "relaxed_in": "r²SCAN", "starting_structure": "a guess, made by putting other elements into another crystal's structure, and relaxing or resizing it with learned potentials"}, "ground_state": {"method": "r²SCAN", "program": "our DFT code", "energy_above_hull_meV_per_atom": 0, "magnetic_order": "none"}, "notes_on_the_results": {"notes": ["Aligned by the mean electrostatic potential, HSE06's valence-band top lies 0.52 eV below r²SCAN's, and its conduction-band bottom 0.08 eV above r²SCAN's, whose gap is 1.54 eV with the supercell's settings. These values leave out spin–orbit coupling, which narrows the ground state's gap by 0.03 eV. Unless it is said below, a deep level stays put while those edges move, so its depth changes by that edge's shift.", "The formation energies and levels are from single points in our DFT code with r²SCAN, at the same k-point, on the structures that VASP relaxed: the perfect cell's and the defect's at charges of +1, 0 and −1, and also as the trapped electron distorts it. The elements' energies are our DFT code's too, as the chemical potentials are. The structures, the spins, the orbitals that decide which states count and the relaxation that follows a capture are VASP's. So are r²SCAN's own gap and band edges above.", "At the level (+1/0) the electron is localised on a single W (one with 6 N neighbours). Its energy is taken from the orbital that it fills, in the distorted cell with that orbital empty, since r²SCAN would spread it out, and moves with the conduction-band bottom from r²SCAN to HSE06. It isn't known whether the defect can turn negative, since no starting structure put a second electron into the first one's distortion.", "At a charge of +1, it has 6 N at 2.01 to 2.11 Å, where Ta had 6 N at 2.09 to 2.12 Å. At a charge of 0 the defect has the localised electron. 54% of its orbital is on one W, with 12% on one Ta nearby. The W's 6 bonds to N, of 2.01 to 2.11 Å, change by between −0.14 and +0.20 Å.", "At a charge of 0 the defect can capture a hole from the valence-band top, which frees 1.88 eV. The atoms then move, by 5.8 amu^½ Å in mass-weighted distance, and give 0.63 eV to phonons, so the emission peaks at 1.25 eV. Of that relaxation, 0.27 eV is the correction for the cell's size, mostly for the ions' polarisation beyond it. The motion and its forces are only those within the cell. By the forces that set off that motion, the phonons' mean energy is 68 meV, and so the Huang–Rhys factor is 9.3. That makes the band 0.49 eV wide at half its height in the cold, and 0.52 eV at 300 K. The two states' parabolas cross 0.62 eV up, which is the classical barrier to capture without light. Any error in HSE06's gap passes into these energies. Stiff modes rule the phonons' mean energy, and far softer ones the atoms' motion, so that Huang–Rhys factor can't be trusted. In our tests in GaN, this method's emission peaks were 0.15 to 0.9 eV too low.", "N₂ is taken as no richer than at 1000 K and 1 bar, and all else is at 0 K. With the Fermi level less than 0.74 eV above the valence-band top its energy is below zero, so it would form until it had pushed the Fermi level back."]}, "run_times": {"this_property": ["Our DFT code, r²SCAN single point, 6 runs: from 6 s (12 atoms, 84 k-points) to 82 s (96 atoms, 1 k-point) on 4 vCPUs, summing to 4.3 min.", "Our DFT code, HSE06 single point with band energies (12 atoms, 84 k-points, bands at 2 k-points): 51 s on 16 vCPUs (AMD EPYC).", "Our DFT code, r²SCAN single point with band energies, 2 runs (12 atoms, 180 k-points): 6 s (bands at 4 k-points) and 12 s (bands at 18 k-points) on 4 vCPUs.", "Our DFT code, r²SCAN DFPT Γ-point phonons, permittivity and Born charges with their ground state (12 atoms, 5×5×5 k-mesh, further k-points of its own for the field's response): 26 s on 16 vCPUs (AMD EPYC).", "pydefect, finite-size charge corrections, 17 runs: 2 to 4 s each on 4 vCPUs, summing to 51 s.", "Its runs, timed or not, include those on the perfect crystal, and any on an element, but not those behind its hull of competing phases."]}}